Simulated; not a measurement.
{"formula": "CeAgCd2", "space_group": "Fm-3m", "property": "orbital make-up of the electronic states", "method": {"name": "r²SCAN, with Löwdin's projections of the states", "program": "our DFT code", "known_error": "In our tests on 61 crystals, our DFT code and VASP agreed within 0.05 eV on a centre and 1 point on a share nine times in ten, but another choice of orbitals often changes a share by 10 to 60% of itself, and typically moves a centre by 0.1 eV, or by 0.3 for an early metal's d and 0.7 for a metal's p."}, "notes": ["Our DFT code projects the states on free atoms' orbitals, made orthogonal by Löwdin's method, and our own script averages over energy, so counts and shares are approximate.", "A shell's centre is the mean energy of the middle 80% of its filled states, over all its element's atoms, and its marks are the means around their 10% and 90% points. Its count includes its share of the bonds, so a formally empty shell has one too.", "In our tests against measurement (in arXiv:1505.05245 and arXiv:2007.11150), r²SCAN put the d states of Zn and Cd 1.6 to 3.2 eV too high.", "Energies are from the Fermi level, and states are counted down to −12 eV, or −17 for Ce 5d and Cd 4d. A shell may have gaps between its marks, so its centre is a mean and needn't be a level. Weight in a distant band can pull a mark far out, and the centre too.", "Densities of states are of both spins, and are converged to about 5%, except beside narrow peaks and in dips. Those at the Fermi level are averaged over about 0.1 eV, so beside a steep edge they take in its tail.", "The rest of the states lies in shells that aren't named, such as most elements' outer s, or in no orbital, as between the atoms. Most metals' empty p shells aren't projected on, so their neighbours' counts and shares take in part of that weight.", "The d shell of Ce is wide enough to take in part of the neighbours' states, so its weight in the filled states and at the Fermi level can be too high.", "These states are calculated without spin–orbit coupling, which would split Ce 4f.", "The remaining notes are on the crystal's structure and ground state.", "A real form can lie above another if it is made at high pressure or temperature. DFT can also misrank two forms, as r²SCAN puts rutile above anatase, and hcp Co above bcc.", "r²SCAN leaves the 4f electron of trivalent Ce at the Fermi level, which can make an insulator a metal. A partly filled 4f shell has several states in r²SCAN, and a calculation can end in one that is up to 0.1 eV per atom above the lowest.", "r²SCAN can give a metal moments that are too large, or that the real one lacks, and can choose the wrong order."], "caution": "The crystal's structure or ground state is in some doubt; see the notes after the results.", "values": {"filled_shells": {"Ce 5d": {"electrons_per_atom": 3.2, "centre_eV": -1.65, "lower_mark_eV": -5.4, "upper_mark_eV": -0.2}, "Ce 4f": {"electrons_per_atom": 1.2, "centre_eV": -0.4, "lower_mark_eV": -1.0, "upper_mark_eV": -0.3}, "Ag 4d": {"electrons_per_atom": 9.8, "centre_eV": -4.49, "lower_mark_eV": -4.9, "upper_mark_eV": -3.9}, "Cd 4d": {"electrons_per_atom": 9.9, "centre_eV": -8.99, "lower_mark_eV": -9.2, "upper_mark_eV": -8.8}}, "states_at_the_fermi_level_per_eV_per_atom": 0.46, "mean_states_per_eV_per_atom_in_ranges_from_the_fermi_level": {"−1.5 to 0 eV": 0.66, "−0.3 to 0 eV": 0.67, "0 to 0.3 eV": 0.36, "0 to 1.5 eV": 1.31}, "shares_at_the_fermi_level_percent": {"Ce 5d": 53, "Ce 4f": 12, "Ag 4d": 3, "Cd 4d": 1, "the rest": 31}, "states_at_the_fermi_level_per_eV_per_atom_of_its_element": {"Ce 5d": 0.98, "Ce 4f": 0.22, "Ag 4d": 0.055, "Cd 4d": 0.008}}, "structure": {"cell": {"a": 7.205}, "sites": [["Ce", "4a", 0, 0, 0], ["Ag", "4b", 0.5, 0.5, 0.5], ["Cd", "8c", 0.25, 0.25, 0.25]], "relaxed_in": "r²SCAN", "starting_structure": "a calculated one from the Materials Project"}, "ground_state": {"method": "r²SCAN", "program": "our DFT code", "energy_above_hull_meV_per_atom": 65, "magnetic_order": "antiferromagnetic", "kind_of_order_is_decided_in_this_method": false}, "notes_on_the_results": {"notes": ["Within 1.5 eV of the Fermi level the density of states, per eV and atom and averaged over about 0.1 eV, is highest (5.32) at the upper end of that range. Within 1.5 eV of the Fermi level it is lowest (0.27) at −1.25 eV.", "The remaining notes are on the crystal's structure and ground state.", "The crystal lies 65 meV per atom above another structure of this formula, one from Alexandria in space group Cmcm.", "The magnetic order is undecided, since the lowest states are too close to rank with confidence."]}, "run_times": {"this_property": ["Our DFT code, r²SCAN single point with density of states (16 atoms, 864 k-points, 26×26×26 k-mesh for the density of states, spin-polarised): 11 min on 16 vCPUs (Intel Xeon)."]}}